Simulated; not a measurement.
{"formula": "Ca3Ta4O12F2", "space_group": "R-3m", "property": "infrared spectrum", "method": {"name": "r²SCAN, from the harmonic vibrations at Γ and the Born charges", "program": "dft", "known_error": "In our tests of r²SCAN on 200 measured infrared and Raman lines of 41 crystals, half of the frequencies were within 1.6% and nine in ten within 7%, soft ones worst, but no intensity was compared with a measurement."}, "notes": ["By symmetry, the optical modes are 5A1g + 7Eg, seen in Raman spectra alone; 9A2u + 13Eu, seen in infrared spectra alone; and 4A1u + 2A2g, seen in neither.", "Only a few kinds of bond are examined in naming a mode's motion, so it may also stretch others.", "The lines are at their harmonic, transverse frequencies, and a negative one is imaginary. Stability away from Γ wasn't calculated. Intensities are areas, averaged over directions and for a mole of the formula as it's written. A relative one has the largest as 100, and is null where symmetry forbids the line. Brackets give the direction of the field that is absorbed. Only the main shares of the kinetic energy are given.", "The values leave out spin–orbit coupling.", "The remaining notes are on the crystal's structure and ground state.", "In a wide-gap oxide of Ti, V, Nb, Ta, Mo or W, the gap in r²SCAN is typically 0 to 15% below the measured edge of absorption, by our tests."], "caution": "Some of these results are doubtful; see the notes after them.", "structure": {"cell": {"a": 7.422, "c": 17.81}, "sites": [["Ca", "9d", 0.5, 0, 0.5], ["Ta", "3b", 0, 0, 0.5], ["Ta", "9e", 0.5, 0, 0], ["O", "18h", 0.1236, 0.8764, 0.6913], ["O", "18h", 0.1302, 0.8698, 0.4415], ["F", "6c", 0, 0, 0.138]], "relaxed_in": "r²SCAN", "starting_structure": "a calculated one from the Materials Project"}, "values": {"infrared_active_lines": 22, "strongest_line_cm-1": 333, "its_intensity_km_per_mol": 8557, "total_intensity_km_per_mol": 32336, "highest_polar_longitudinal_frequency_cm-1": 787, "lines": [{"frequency_cm-1": -16, "symmetry": "A1u", "relative_intensity": null, "raman_active": false, "kinetic_energy": "Ta 90%"}, {"frequency_cm-1": 50, "symmetry": "Eu (⊥ c)", "relative_intensity": 16, "raman_active": false, "kinetic_energy": "Ta 80%"}, {"frequency_cm-1": 54, "symmetry": "Eu (⊥ c)", "relative_intensity": 3, "raman_active": false, "kinetic_energy": "Ca 76%, Ta 21%"}, {"frequency_cm-1": 75, "symmetry": "A1u", "relative_intensity": null, "raman_active": false, "kinetic_energy": "Ca 89%"}, {"frequency_cm-1": 83, "symmetry": "Eu (⊥ c)", "relative_intensity": 7, "raman_active": false, "kinetic_energy": "Ta 44%, Ca 40%"}, {"frequency_cm-1": 91, "symmetry": "A2u (∥ c)", "relative_intensity": 0, "raman_active": false, "kinetic_energy": "Ca 65%, Ta 30%"}, {"frequency_cm-1": 110, "symmetry": "A2u (∥ c)", "relative_intensity": 40, "raman_active": false, "kinetic_energy": "O 39%, Ta 25%, Ca 20%"}, {"frequency_cm-1": 111, "symmetry": "Eu (⊥ c)", "relative_intensity": 57, "raman_active": false, "kinetic_energy": "Ca 51%, O 28%, Ta 21%"}, {"frequency_cm-1": 128, "symmetry": "Eu (⊥ c)", "relative_intensity": 0, "raman_active": false, "kinetic_energy": "Ta 39%, O 38%, Ca 22%"}, {"frequency_cm-1": 155, "symmetry": "Eu (⊥ c)", "relative_intensity": 13, "raman_active": false, "kinetic_energy": "Ta 35%, Ca 34%, F 19%"}, {"frequency_cm-1": 160, "symmetry": "A2u (∥ c)", "relative_intensity": 2, "raman_active": false, "kinetic_energy": "F 64%, Ta 21%"}, {"frequency_cm-1": 193, "symmetry": "A1g", "relative_intensity": null, "raman_active": true, "kinetic_energy": "F 99%"}, {"frequency_cm-1": 227, "symmetry": "A2g", "relative_intensity": null, "raman_active": false, "kinetic_energy": "O 100%"}, {"frequency_cm-1": 233, "symmetry": "Eu (⊥ c)", "relative_intensity": 0, "raman_active": false, "kinetic_energy": "O 96%"}, {"frequency_cm-1": 241, "symmetry": "Eg", "relative_intensity": null, "raman_active": true, "kinetic_energy": "O 100%"}, {"frequency_cm-1": 243, "symmetry": "A1u", "relative_intensity": null, "raman_active": false, "kinetic_energy": "O 98%"}, {"frequency_cm-1": 243, "symmetry": "Eu (⊥ c)", "relative_intensity": 1, "raman_active": false, "kinetic_energy": "O 93%"}, {"frequency_cm-1": 265, "symmetry": "A2u (∥ c)", "relative_intensity": 3, "raman_active": false, "kinetic_energy": "Ta 81%, O 18%"}, {"frequency_cm-1": 298, "symmetry": "A2u (∥ c)", "relative_intensity": 8, "raman_active": false, "kinetic_energy": "O 65%, Ta 33%"}, {"frequency_cm-1": 305, "symmetry": "A1g", "relative_intensity": null, "raman_active": true, "kinetic_energy": "O 100%"}, {"frequency_cm-1": 306, "symmetry": "Eg", "relative_intensity": null, "raman_active": true, "kinetic_energy": "O 98%"}, {"frequency_cm-1": 333, "symmetry": "Eu (⊥ c)", "relative_intensity": 100, "raman_active": false, "kinetic_energy": "O 48%, Ta 45%", "motion": "stretches Ta–O"}, {"frequency_cm-1": 341, "symmetry": "A2u (∥ c)", "relative_intensity": 16, "raman_active": false, "kinetic_energy": "O 45%, Ca 24%, Ta 22%"}, {"frequency_cm-1": 342, "symmetry": "Eg", "relative_intensity": null, "raman_active": true, "kinetic_energy": "O 88%"}, {"frequency_cm-1": 359, "symmetry": "Eg", "relative_intensity": null, "raman_active": true, "kinetic_energy": "F 76%, O 24%"}, {"frequency_cm-1": 365, "symmetry": "A2u (∥ c)", "relative_intensity": 17, "raman_active": false, "kinetic_energy": "O 61%, Ca 25%"}, {"frequency_cm-1": 389, "symmetry": "Eu (⊥ c)", "relative_intensity": 4, "raman_active": false, "kinetic_energy": "F 59%, Ca 38%"}, {"frequency_cm-1": 409, "symmetry": "A2u (∥ c)", "relative_intensity": 1, "raman_active": false, "kinetic_energy": "O 52%, Ca 44%"}, {"frequency_cm-1": 422, "symmetry": "Eu (⊥ c)", "relative_intensity": 0, "raman_active": false, "kinetic_energy": "O 59%, Ta 34%"}, {"frequency_cm-1": 456, "symmetry": "A1g", "relative_intensity": null, "raman_active": true, "kinetic_energy": "O 99%"}, {"frequency_cm-1": 469, "symmetry": "Eg", "relative_intensity": null, "raman_active": true, "kinetic_energy": "O 91%"}, {"frequency_cm-1": 515, "symmetry": "A1g", "relative_intensity": null, "raman_active": true, "kinetic_energy": "O 100%"}, {"frequency_cm-1": 534, "symmetry": "Eu (⊥ c)", "relative_intensity": 56, "raman_active": false, "kinetic_energy": "O 94%", "motion": "stretches Ta–O"}, {"frequency_cm-1": 539, "symmetry": "A1u", "relative_intensity": null, "raman_active": false, "kinetic_energy": "O 100%", "motion": "stretches Ta–O"}, {"frequency_cm-1": 555, "symmetry": "A2u (∥ c)", "relative_intensity": 29, "raman_active": false, "kinetic_energy": "O 93%", "motion": "stretches Ta–O"}, {"frequency_cm-1": 623, "symmetry": "Eu (⊥ c)", "relative_intensity": 3, "raman_active": false, "kinetic_energy": "O 99%", "motion": "stretches Ta–O"}, {"frequency_cm-1": 640, "symmetry": "A2g", "relative_intensity": null, "raman_active": false, "kinetic_energy": "O 100%", "motion": "stretches Ta–O"}, {"frequency_cm-1": 669, "symmetry": "Eg", "relative_intensity": null, "raman_active": true, "kinetic_energy": "O 100%", "motion": "stretches Ta–O"}, {"frequency_cm-1": 903, "symmetry": "Eg", "relative_intensity": null, "raman_active": true, "kinetic_energy": "O 100%", "motion": "stretches Ta–O"}, {"frequency_cm-1": 913, "symmetry": "A1g", "relative_intensity": null, "raman_active": true, "kinetic_energy": "O 100%", "motion": "stretches Ta–O"}]}, "ground_state": {"method": "r²SCAN", "program": "dft", "energy_above_hull_meV_per_atom": 21, "magnetic_order": "none"}, "notes_on_the_results": {"notes": ["The Born charges, as means over directions and each element's atoms, are 2.47 for Ca, 7.54 for Ta, −2.92 for O and −1.27 for F. A line's dipole needn't follow from the mean Born charges, since their principal values run from 6.39 to 9.51 for Ta, from −5.84 to −1.19 for O and from −1.49 to −0.85 for F.", "The lowest vibration at Γ, at 16i cm⁻¹, is too near zero to tell whether the crystal would distort.", "The remaining notes are on the crystal's structure and ground state.", "Another structure of this formula, one from the Materials Project in space group P4_332, lies 18 meV per atom below the crystal."]}, "run_times": {"this_property": ["r²SCAN DFPT Γ-point phonons, permittivity and Born charges with their ground state (21 atoms, 50 k-points, further k-points of its own for the field's response): 2.5 min on 4 vCPUs (Intel Xeon 6975P-C)."]}}